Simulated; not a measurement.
{"formula": "MgSiN2", "space_group": "Pna2_1", "property": "point defect", "of": {"defect": "Si on N's site", "site": ["N", "4a", 0.1094, 0.1557, 0.423]}, "method": {"name": "HSE06 supercell at one k-point, with the atoms held where r²SCAN left them after a search in PBEsol, and corrected for its size", "program": "VASP 6.6.1, with our DFT code for the band gap and the permittivities, and pydefect 0.10.1 for the correction", "known_error": "This sort of defect wasn't checked systematically, but donors' levels deeper than 0.1 eV were 0.3 eV from measured ones on average, and anion vacancies' 0.5 eV."}, "notes": ["Only the nearest neighbours are listed, so longer bonds may be left out.", "The remaining notes are on the crystal's structure and ground state.", "The gap in r²SCAN is typically 20 to 30% too narrow, by our tests."], "caution": "Some of these results are doubtful; see the notes after them.", "values": {"host_band_gap_eV": 5.53, "stable_charges": [3, 2, 1, 0, -1], "further_charges_may_be_stable": true, "transition_levels": [{"charges": "+3/+2", "above_valence_band_eV": 0.75, "below_conduction_band_eV": 4.78}, {"charges": "+2/+1", "above_valence_band_eV": 1.27, "below_conduction_band_eV": 4.26}, {"charges": "+1/0", "above_valence_band_eV": 1.87, "below_conduction_band_eV": 3.67}, {"charges": "0/-1", "above_valence_band_eV": 2.83, "below_conduction_band_eV": 2.7}]}, "structure": {"cell": {"a": 5.271, "b": 6.454, "c": 4.985}, "sites": [["Mg", "4a", 0.0846, 0.1228, 0], ["Si", "4a", 0.0701, 0.6255, 0.0124], ["N", "4a", 0.0484, 0.5953, 0.3594], ["N", "4a", 0.1094, 0.1557, 0.423]], "relaxed_in": "r²SCAN", "starting_structure": "a calculated one from the Materials Project"}, "ground_state": {"method": "r²SCAN", "program": "our DFT code", "energy_above_hull_meV_per_atom": 0, "magnetic_order": "none"}, "notes_on_the_results": {"notes": ["Charges from +3 to −1 were calculated, in a supercell of 64 atoms whose images lie 9.7 Å apart. There, at one mean-value k-point, away from Γ, VASP relaxed 16 defect structures with PBEsol, and then, with r²SCAN, the best at each charge that the defect held. A relaxation stops, often at its first step in the second functional, once it is predicted to gain under 4 meV more in the first or 8 meV in the second, and that gain is counted. One that runs out of steps may have up to 50 meV left. The size correction (after Kumagai and Oba) uses a static permittivity of 7.5 to 9.3 by axis. Of two sites it is on the one that is lowest at a charge of −1, by 0.91 eV in PBEsol. Its other charges were started only there, and on another site its levels may differ.", "VASP then ran HSE06 on five of the defect's structures and on the perfect cell, with the atoms held. Those are the states that were stable in r²SCAN or might become so, and the hybrid hasn't tested any other charge. The valence-band top is the perfect cell's highest level, moved by r²SCAN's step from its k-point to the true top, and the gap of 5.5 eV is HSE06's by our DFT code.", "As the Fermi level rises through the gap, the defect's charge seems to go from +3 to +2, then +1, then 0, then −1. (+3/+2) lies 0.75 eV above the valence-band top and 4.78 eV below the conduction-band bottom. (+2/+1) lies 1.27 eV above the valence-band top and 4.26 eV below the conduction-band bottom. (+1/0) lies 1.87 eV above the valence-band top and 3.67 eV below the conduction-band bottom. (0/−1) lies 2.83 eV above the valence-band top and 2.70 eV below the conduction-band bottom.", "Counting from the valence-band top, the study from r²SCAN's energies, in the same gap, has (+3/+2) at 0.75 eV; (+2/+1) at 1.40 eV; (+1/0) at 1.83 eV; (0/−1) at 2.96 eV.", "At a charge of −1, it has 2 Si at 2.14 Å and 3 Mg at 2.35 to 2.86 Å, where N had 2 Si at 1.76 Å and 3 Mg at 2.10 to 2.89 Å, and lies 0.3 Å off the site. At a charge of 0, with one unpaired electron and 49% of the atoms' spin on one Si, it has 2 Si at 2.17 Å and 2 Mg at 2.42 Å, where N had 2 Si at 1.76 Å and 2 Mg at 2.11 Å, and lies 0.3 Å off the site. At a charge of +1, it has 2 Si at 2.12 to 2.19 Å, 1 N at 2.13 Å and 2 Mg at 2.40 to 2.66 Å, where N had 2 Si at 1.76 Å and 2 Mg at 2.11 Å, and lies 0.6 Å off the site. At a charge of +2, with one unpaired electron and 43% of the atoms' spin on one Si, it has 1 N at 1.97 Å and 2 Si at 2.11 to 2.26 Å, where N had 2 Si at 1.76 Å and 2 Mg at 2.11 Å, and lies 0.8 Å off the site. At a charge of +3, it has 2 N at 1.89 to 2.04 Å and 1 Si at 2.14 Å, where N had 2 Si at 1.76 Å and 2 Mg at 2.11 Å, and lies 1.2 Å off the site, and one Mg atom has moved 0.8 Å away from the defect's site.", "The study in r²SCAN has these doubts, which the hybrid hasn't tested. A separate search, for the crystal's doping limits, found this defect lower, with a formation energy at the valence-band top of 0.22 eV at a charge of +7, −0.95 eV at +6, −0.16 eV at +5 and 0.82 eV at +4, though perhaps on another site. So a stable charge or a level may be missing or wrong here.", "HSE06 often makes so wide a gap too narrow, by a few tenths of an eV or, in the widest, by over 2 eV, so levels may lie further from one edge or both than is given, and one just inside the true gap may be missed.", "The remaining notes are on the crystal's structure and ground state.", "Learned potentials relaxed some other structures of this formula and put them higher, and DFT didn't calculate them, so one may still be lower."]}, "run_times": {"this_property": ["Our DFT code, r²SCAN single point (16 atoms, 72 k-points): 8 s on 4 vCPUs (Intel Xeon).", "Our DFT code, HSE06 single point with band energies (16 atoms, 36 k-points, bands at 1 k-point): 19 s on 16 vCPUs (AMD EPYC).", "Our DFT code, r²SCAN single point with band energies (16 atoms, 108 k-points, bands at 4 k-points): 9 s on 4 vCPUs (AMD EPYC).", "Our DFT code, r²SCAN DFPT Γ-point phonons, permittivity and Born charges with their ground state (16 atoms, 72 k-points, 288-point k-mesh for the field's response in a reduced basis): 4.5 min on 16 vCPUs (AMD EPYC).", "pydefect, finite-size charge corrections, 21 runs: 2 to 3 s each on 4 vCPUs, summing to 44 s.", "Its runs, timed or not, include those on the perfect crystal, and the semilocal search for the defect's structures."]}}